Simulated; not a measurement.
{"formula": "Cu18Ga", "space_group": "R-3", "property": "electric field gradients and quadrupole couplings", "method": {"name": "r²SCAN", "program": "dft", "known_error": "In our tests on 74 crystals, 83 quadrupole couplings of various elements lay typically 10% from the measured ones, and within 25% four times in five, though small ones can be far off."}, "caution": "Some of these results are doubtful; see the notes after them.", "structure": {"cell": {"a": 11.072, "c": 6.222}, "sites": [["Cu", "18f", 0.0175, 0.1411, 0.6645], ["Cu", "18f", 0.0354, 0.2814, 0.3331], ["Cu", "18f", 0.0687, 0.561, 0.6664], ["Ga", "3a", 0, 0, 0]], "relaxed_in": "r²SCAN", "starting_structure": "a guess, made by putting other elements into another crystal's structure, and relaxing or resizing it with learned potentials"}, "values": {"sites": null}, "ground_state": {"method": "r²SCAN", "program": "dft", "energy_above_hull_meV_per_atom": 2, "magnetic_order": "none"}, "notes_on_the_results": {"notes": ["The gradients are for atoms at rest. Vzz is the tensor's principal value of largest size, in 10²¹ V/m², and η its asymmetry. C_Q is the size of eQVzz/h, for ⁶³Cu, which has spin 3/2 and Q = −220 mb (Stone, IAEA, INDC(NDS)-0833, 2021). A site's number counts its element's sites in the structure's order. None is given as a value, since a gradient at Cu didn't settle.", "At Cu1, Vzz = +1.08 along its bonds to Cu and Ga and η = 0.42, so ⁶³Cu has C_Q = 5.74 MHz and its NQR line at 2.95 MHz. A coarser mesh of k-points changes it by 12%.", "The gradient at Cu2 didn't settle, since its Vzz of about +0.09 changes by 0.13 on a coarser mesh of k-points.", "At Cu3, Vzz = +1.10 at right angles to c (along its bonds to Cu and Ga) and η = 0.48, so ⁶³Cu has C_Q = 5.84 MHz and its NQR line at 3.03 MHz. A coarser mesh of k-points changes it by 15%.", "By Löwdin's projections, Cu1's d orbitals hold 9.79 electrons, and dxy + dx²−y² − (dxz + dyz)/2 − dz² is +0.02, with z along the axis of Vzz; Cu3's d orbitals hold 9.79 electrons, and dxy + dx²−y² − (dxz + dyz)/2 − dz² is +0.02, with z along the axis of Vzz. These counts move charge from anions to cations, so they compare only between sites with like neighbours, and to about 0.03 electron. A positive imbalance makes Vzz more positive, but uneven p orbitals, which aren't counted, often outweigh it.", "Vzz at other sites: Ga +0.01. Vzz at Ga is unsure, since it changes much with the k-points.", "At another element's site that isn't called unsure, a coarser mesh of k-points may change the gradient by up to a quarter, or by 0.04 × 10²¹ V/m² where it is small."]}, "run_times": {"this_property": ["r²SCAN single point with electric field gradients, 2 runs (19 atoms): 39 s (8×8×8 k-mesh) and 53 s (864 k-points) on 16 vCPUs (Intel Xeon).", "r²SCAN single point (19 atoms, 1,080 k-points): 62 s on 16 vCPUs (AMD EPYC).", "Together these used 41 vCPU-minutes."]}}